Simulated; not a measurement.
{"formula": "C8H3BrS3", "space_group": "P2_1/c", "property": "Bader charges", "method": {"name": "r²SCAN+rVV10, with Bader's analysis of the density", "program": "our DFT code", "known_error": "In our tests on over 100 crystals, our DFT code's and VASP's mean charges of an element differed by 0.01 e in the median, and by about 0.3 e at most, in perchlorates, where our DFT code's match a calculation with all the electrons."}, "notes": ["Sites are numbered by element in the order of the structure's list, and are given only where an element's atoms differ by 0.05 e or more.", "A Bader charge is not an oxidation state: in a salt it's usually smaller, and in an alloy it also counts how the atoms share the space.", "Our own script averages the atoms' charges, and gives any maximum of the density on a bond between two like atoms of a non-metal or metalloid to those atoms.", "The remaining notes are on the crystal's structure and ground state.", "In a crystal of molecules, the gap in r²SCAN+rVV10 was typically 35 to 45% narrower than by G₀W₀ in our tests."], "values": {"mean_charges_e": {"C": -0.15, "H": 0.12, "S": 0.29, "Br": -0.07}, "charges_of_unlike_sites_e": {"C1": -0.22, "C2": -0.16, "C3": 0.05, "C4": -0.24, "C5": -0.41, "C6": 0.08, "C7": -0.06, "C8": -0.2, "S1": 0.26, "S2": 0.28, "S3": 0.33}, "mean_basin_volumes_Å3": {"C": 10.6, "H": 6.1, "S": 25.1, "Br": 35.8}}, "structure": {"cell": {"a": 15.653, "b": 3.887, "c": 15.744, "beta": 116.57}, "sites": [["C", "4e", 0.0667, 0.1501, 0.3829], ["C", "4e", 0.1256, 0.205, 0.9685], ["C", "4e", 0.2181, 0.1119, 0.9777], ["C", "4e", 0.2282, 0.194, 0.8979], ["C", "4e", 0.2282, 0.5435, 0.6251], ["C", "4e", 0.2757, 0.5379, 0.5689], ["C", "4e", 0.3679, 0.6839, 0.618], ["C", "4e", 0.39, 0.7133, 0.2082], ["H", "4e", -0.0051, 0.0532, 0.3572], ["H", "4e", 0.2891, 0.158, 0.8841], ["H", "4e", 0.4544, 0.5937, 0.26], ["S", "4e", 0.1118, 0.1124, 0.0708], ["S", "4e", 0.1257, 0.1262, 0.3138], ["S", "4e", 0.2964, 0.7112, 0.7355], ["Br", "4e", 0.4506, 0.7421, 0.5613]], "relaxed_in": "r²SCAN+rVV10", "starting_structure": "a measured one from the Crystallography Open Database"}, "ground_state": {"method": "r²SCAN+rVV10", "program": "our DFT code", "energy_above_hull_meV_per_atom": 263, "magnetic_order": "none"}, "notes_on_the_results": {"notes": ["The remaining notes are on the crystal's structure and ground state.", "Its volume ends 5% smaller than in the measured structure from which it began. The calculation leaves out thermal and zero-point expansion."]}, "run_times": {"this_property": ["Our DFT code, r²SCAN+rVV10 single point with Bader charges (60 atoms, 56 k-points): 30 s on 16 vCPUs (AMD EPYC)."]}}